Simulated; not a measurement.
{"formula": "Cs", "space_group": "Im-3m", "property": "relaxed structure and ground state", "method": {"name": "rev-vdW-DF2", "program": "VASP 6.6.1", "in_general": "The crystal is relaxed with density functional theory in VASP, a plane-wave PAW code, using rev-vdW-DF2, a nonlocal van der Waals functional, with spin. DFT starts from a learned potential's guess (PET-MAD or PET-OMat) where that lies near the starting structure, and from the starting structure too where the guess goes far. A few collinear magnetic orders are tried wherever a moment survives, and the relaxation keeps the starting symmetry unless such an order lowers it. All this is at 0 K, for perfectly ordered crystals, without zero-point energy, spin–orbit coupling or a Hubbard U. VASP gives the energies, forces and stresses, and our own optimiser moves the atoms and the cell, with the stress corrected for the finite cutoff."}, "values": {"volume_Å3_per_atom": 106.72, "density_g_per_cm3": 2.07, "formation_energy_eV_per_atom": 0.0, "band_gap_eV": 0.0, "magnetic_order": "none"}, "structure": {"cell": {"a": 5.976}, "sites": [["Cs", "2a", 0, 0, 0]], "relaxed_in": "rev-vdW-DF2", "starting_structure": "a measured one from the Crystallography Open Database", "before_relaxation": {"space_group": "Im-3m", "cell": {"a": 6.067}, "sites": [["Cs", "2a", 0, 0, 0]]}}, "measured": ["Measured at 78 K: a = 6.067 Å (Barrett, Acta Crystallographica, 1956; COD 9011011). The relaxed volume is 4.4% smaller."], "notes_on_the_results": {"notes": ["Relaxed Cs: space group Im-3m, 1 atom in the primitive cell, 106.72 Å³ per atom, 2.07 g/cm³", "Neighbours: Cs has 8 Cs at 5.18 Å [cube].", "Formation energy: 0.000 eV per atom, from bcc Cs (space group Im-3m).", "Magnetism: no moments survive from a start with parallel spins. The first, coarse run had moments, which died in the relaxation.", "Band gap (rev-vdW-DF2): none, so it is a metal. The density of states at the Fermi level, averaged over about 0.1 eV, is 1.39 per eV per atom."]}, "run_times": {"this_calculation": ["VASP, rev-vdW-DF2 single point (1 atom, 4×4×4 k-mesh, spin-polarised, light settings): 14 s on 16 vCPUs (Intel Xeon).", "The learned potential PET-OMat, finite-difference Hessian to precondition DFT's relaxation, 3 runs (1 atom): 6 to 9 s each on 4 vCPUs (AMD EPYC), summing to 23 s.", "VASP, rev-vdW-DF2 relaxation, 3 runs (1 atom): from 49 s (11×11×11 k-mesh, 3 steps) to 1.7 min (8×8×8 k-mesh, spin-polarised, 4 steps) on 16 vCPUs (Intel Xeon), summing to 3.9 min.", "VASP, rev-vdW-DF2 single point with band energies (1 atom, 8×8×8 k-mesh, bands at 50 k-points): 31 s on 16 vCPUs (Intel Xeon).", "Together these used 76 vCPU-minutes."]}}